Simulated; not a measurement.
{"formula": "In2WO6", "space_group": "P4_2/mnm", "property": "infrared spectrum", "method": {"name": "r²SCAN, from the harmonic vibrations at Γ and the Born charges", "program": "dft", "known_error": "In our tests of r²SCAN on 200 measured infrared and Raman lines of 41 crystals, half of the frequencies were within 1.6% and nine in ten within 7%, soft ones worst, but no intensity was compared with a measurement."}, "notes": ["By symmetry, the optical modes are 4A1g + 2B1g + 4B2g + 6Eg, seen in Raman spectra alone; 4A2u + 8Eu, seen in infrared spectra alone; and A1u + 2A2g + 5B1u + B2u, seen in neither.", "Only a few kinds of bond are examined in naming a mode's motion, so it may also stretch others.", "The lines are at their harmonic, transverse frequencies. Stability away from Γ wasn't calculated. Intensities are areas, averaged over directions and for a mole of the formula as it's written. A relative one has the largest as 100, and is null where symmetry forbids the line. Brackets give the direction of the field that is absorbed. Only the main shares of the kinetic energy are given.", "The values leave out spin–orbit coupling.", "The remaining notes are on the crystal's structure and ground state.", "The gap in r²SCAN is typically 20 to 30% too narrow, by our tests."], "caution": "Some of these results are doubtful; see the notes after them.", "values": {"infrared_active_lines": 12, "strongest_line_cm-1": 294, "its_intensity_km_per_mol": 3835, "total_intensity_km_per_mol": 12226, "highest_polar_longitudinal_frequency_cm-1": 762, "lines": [{"frequency_cm-1": 65, "symmetry": "Eu (⊥ c)", "relative_intensity": 0, "raman_active": false, "kinetic_energy": "W 56%, In 39%"}, {"frequency_cm-1": 94, "symmetry": "Eg", "relative_intensity": null, "raman_active": true, "kinetic_energy": "In 94%"}, {"frequency_cm-1": 115, "symmetry": "B1g", "relative_intensity": null, "raman_active": true, "kinetic_energy": "O 100%"}, {"frequency_cm-1": 119, "symmetry": "B1u", "relative_intensity": null, "raman_active": false, "kinetic_energy": "In 66%, W 28%"}, {"frequency_cm-1": 158, "symmetry": "Eu (⊥ c)", "relative_intensity": 29, "raman_active": false, "kinetic_energy": "O 54%, In 36%"}, {"frequency_cm-1": 162, "symmetry": "Eg", "relative_intensity": null, "raman_active": true, "kinetic_energy": "In 88%"}, {"frequency_cm-1": 169, "symmetry": "A2g", "relative_intensity": null, "raman_active": false, "kinetic_energy": "O 100%"}, {"frequency_cm-1": 193, "symmetry": "B1u", "relative_intensity": null, "raman_active": false, "kinetic_energy": "W 60%, In 26%"}, {"frequency_cm-1": 222, "symmetry": "Eu (⊥ c)", "relative_intensity": 0, "raman_active": false, "kinetic_energy": "In 48%, W 33%, O 18%"}, {"frequency_cm-1": 224, "symmetry": "A1g", "relative_intensity": null, "raman_active": true, "kinetic_energy": "In 99%"}, {"frequency_cm-1": 235, "symmetry": "B2g", "relative_intensity": null, "raman_active": true, "kinetic_energy": "In 94%"}, {"frequency_cm-1": 236, "symmetry": "A1u", "relative_intensity": null, "raman_active": false, "kinetic_energy": "O 100%"}, {"frequency_cm-1": 240, "symmetry": "A2u (∥ c)", "relative_intensity": 1, "raman_active": false, "kinetic_energy": "In 49%, W 48%"}, {"frequency_cm-1": 243, "symmetry": "Eu (⊥ c)", "relative_intensity": 59, "raman_active": false, "kinetic_energy": "O 53%, W 36%"}, {"frequency_cm-1": 269, "symmetry": "Eg", "relative_intensity": null, "raman_active": true, "kinetic_energy": "O 92%"}, {"frequency_cm-1": 281, "symmetry": "Eu (⊥ c)", "relative_intensity": 0, "raman_active": false, "kinetic_energy": "O 61%, W 24%, In 15%"}, {"frequency_cm-1": 294, "symmetry": "A2u (∥ c)", "relative_intensity": 100, "raman_active": false, "kinetic_energy": "O 81%", "motion": "stretches W–O"}, {"frequency_cm-1": 300, "symmetry": "B2u", "relative_intensity": null, "raman_active": false, "kinetic_energy": "O 100%"}, {"frequency_cm-1": 366, "symmetry": "Eg", "relative_intensity": null, "raman_active": true, "kinetic_energy": "O 93%"}, {"frequency_cm-1": 393, "symmetry": "B1g", "relative_intensity": null, "raman_active": true, "kinetic_energy": "O 100%"}, {"frequency_cm-1": 398, "symmetry": "Eu (⊥ c)", "relative_intensity": 0, "raman_active": false, "kinetic_energy": "O 96%"}, {"frequency_cm-1": 409, "symmetry": "A2g", "relative_intensity": null, "raman_active": false, "kinetic_energy": "O 100%"}, {"frequency_cm-1": 432, "symmetry": "B1u", "relative_intensity": null, "raman_active": false, "kinetic_energy": "O 94%"}, {"frequency_cm-1": 471, "symmetry": "Eg", "relative_intensity": null, "raman_active": true, "kinetic_energy": "O 98%"}, {"frequency_cm-1": 472, "symmetry": "A2u (∥ c)", "relative_intensity": 0, "raman_active": false, "kinetic_energy": "O 98%"}, {"frequency_cm-1": 492, "symmetry": "B1u", "relative_intensity": null, "raman_active": false, "kinetic_energy": "O 95%"}, {"frequency_cm-1": 527, "symmetry": "A1g", "relative_intensity": null, "raman_active": true, "kinetic_energy": "O 99%"}, {"frequency_cm-1": 531, "symmetry": "Eu (⊥ c)", "relative_intensity": 96, "raman_active": false, "kinetic_energy": "O 98%", "motion": "stretches W–O"}, {"frequency_cm-1": 544, "symmetry": "Eu (⊥ c)", "relative_intensity": 19, "raman_active": false, "kinetic_energy": "O 96%", "motion": "stretches W–O"}, {"frequency_cm-1": 582, "symmetry": "B2g", "relative_intensity": null, "raman_active": true, "kinetic_energy": "O 96%"}, {"frequency_cm-1": 612, "symmetry": "A1g", "relative_intensity": null, "raman_active": true, "kinetic_energy": "O 100%", "motion": "stretches W–O"}, {"frequency_cm-1": 613, "symmetry": "Eg", "relative_intensity": null, "raman_active": true, "kinetic_energy": "O 99%", "motion": "stretches W–O"}, {"frequency_cm-1": 623, "symmetry": "B2g", "relative_intensity": null, "raman_active": true, "kinetic_energy": "O 98%", "motion": "stretches W–O"}, {"frequency_cm-1": 634, "symmetry": "A2u (∥ c)", "relative_intensity": 13, "raman_active": false, "kinetic_energy": "O 99%"}, {"frequency_cm-1": 729, "symmetry": "B1u", "relative_intensity": null, "raman_active": false, "kinetic_energy": "O 91%", "motion": "stretches W–O"}, {"frequency_cm-1": 838, "symmetry": "A1g", "relative_intensity": null, "raman_active": true, "kinetic_energy": "O 100%", "motion": "stretches W–O"}, {"frequency_cm-1": 844, "symmetry": "B2g", "relative_intensity": null, "raman_active": true, "kinetic_energy": "O 99%", "motion": "stretches W–O"}]}, "structure": {"cell": {"a": 4.817, "c": 9.561}, "sites": [["In", "4e", 0, 0, 0.3355], ["W", "2a", 0, 0, 0], ["O", "4f", 0.2829, 0.2829, 0], ["O", "8j", 0.3117, 0.3117, 0.3504]], "relaxed_in": "r²SCAN", "starting_structure": "a calculated one from the Alexandria database"}, "ground_state": {"method": "r²SCAN", "program": "dft", "energy_above_hull_meV_per_atom": 23, "magnetic_order": "none"}, "notes_on_the_results": {"notes": ["The second strongest line, at 531 cm⁻¹, is 96% as strong as the strongest, so a small error could make them change places.", "The Born charges, as means over directions and each element's atoms, are 3.85 for In, 8.35 for W and −2.68 for O. A line's dipole needn't follow from the mean Born charges, since their principal values run from −5.02 to −1.31 for O.", "The remaining notes are on the crystal's structure and ground state.", "The crystal lies 23 meV per atom above another structure of this formula, one built by analogy with a form of Fe₂WO₆, in space group Pbcn."]}, "run_times": {"this_property": ["r²SCAN DFPT Γ-point phonons, permittivity and Born charges with their ground state (18 atoms, 64 k-points, further k-points of its own for the field's response): 72 s on 16 vCPUs (AMD EPYC)."]}}